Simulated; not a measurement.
{"material": "amorphous As₂₀Sb₂₀Se₆₀", "nominal_atomic_percent": {"As": 20.0, "Sb": 20.0, "Se": 60.0}, "how_its_cells_were_made": "A learned potential (a NEP) cooled 6 melts of about 100 atoms (starting temperature 1200 K) at 0.7 K/ps, under 0.3 GPa, and another, PET-MAD, annealed them. VASP, in r²SCAN+rVV10 without spin, then relaxed each glass's atoms and volume at 0 K. The melts were cooled under a load, which was chosen to bring six trial glasses near their measured densities. So fast a quench leaves more disorder than a real glass has, and the composition may really crystallise or unmix.", "cell": "Number 6 of 6. One cell's values scatter about the glass's.", "atoms_in_the_cell": {"As": 20, "Sb": 20, "Se": 60}, "structure": {"method": "A learned potential's quench, last relaxed in r²SCAN+rVV10 by our DFT code.", "cubic_cell_side_angstrom": 14.366, "positions_angstrom": {"As": [[13.84, 8.75, 3.82], [1.06, 12.52, 12.09], [10.73, 1.62, 7.24], [12.31, 4.35, 13.92], [8.21, 8.45, 7.05], [6.08, 0.26, 2.33], [3.4, 14.34, 14.23], [13.02, 7.1, 6.37], [5.01, 9.8, 5.93], [1.12, 9.38, 10.39], [1.71, 8.64, 0.45], [10.98, 12.25, 11.47], [0.05, 10.92, 2.65], [9.82, 5.46, 11.96], [7.81, 10.77, 11.39], [4.22, 12.28, 9.62], [12.53, 11.39, 7.44], [1.41, 6.49, 8.71], [12.8, 13.52, 4.56], [3.87, 2.53, 11.95]], "Sb": [[8.11, 2.65, 4.72], [1.11, 2.17, 4.71], [10.18, 9.49, 4.07], [6.04, 6.23, 4.99], [9.66, 0.08, 13.97], [4.78, 5.26, 9.51], [14.36, 1.73, 11.72], [10.24, 5.12, 7.85], [7.69, 12.19, 8.39], [11.97, 2.39, 2.84], [7.5, 2.52, 10.79], [8.33, 11.83, 1.37], [4.81, 3.96, 2.32], [5.56, 9.14, 0.62], [0.87, 4.92, 1.91], [5.49, 5.83, 13.26], [8.77, 3.72, 0.76], [3.03, 13.19, 6.35], [12.09, 8.61, 12.44], [1.02, 0.63, 8.59]], "Se": [[1.3, 13.24, 0.03], [7.44, 10.46, 5.85], [13.28, 4.15, 11.74], [5.27, 8.3, 12.5], [14.26, 12.0, 5.74], [7.1, 4.28, 6.42], [13.89, 1.72, 6.63], [3.26, 10.29, 1.17], [10.24, 7.53, 10.83], [12.26, 11.96, 2.72], [9.76, 10.83, 12.97], [9.97, 2.53, 13.04], [7.06, 5.19, 2.75], [4.95, 8.44, 3.97], [5.8, 10.46, 9.1], [0.12, 7.64, 11.74], [8.95, 7.24, 5.05], [5.34, 2.74, 9.27], [2.35, 11.54, 8.22], [13.16, 0.21, 9.83], [5.01, 13.89, 7.92], [12.74, 5.76, 8.33], [3.02, 5.03, 7.62], [3.94, 11.52, 4.6], [12.71, 10.62, 10.97], [10.05, 0.67, 2.1], [2.58, 10.59, 11.91], [3.02, 8.05, 9.61], [11.65, 9.12, 6.75], [13.52, 2.57, 0.7], [12.0, 13.63, 13.28], [11.87, 8.08, 2.66], [7.02, 12.74, 3.47], [6.08, 7.38, 7.44], [2.67, 2.31, 14.07], [14.14, 10.04, 0.42], [1.36, 7.59, 2.78], [14.0, 4.34, 4.14], [6.26, 11.55, 14.16], [10.67, 4.57, 2.3], [3.8, 4.88, 4.5], [5.66, 1.61, 4.27], [10.84, 3.58, 5.78], [13.62, 6.23, 0.44], [6.08, 2.43, 13.02], [8.43, 0.99, 6.74], [8.57, 9.34, 1.91], [9.33, 10.46, 9.48], [3.69, 14.17, 2.26], [8.82, 6.15, 14.06], [0.2, 0.25, 3.16], [1.33, 2.92, 9.84], [7.83, 5.13, 10.59], [2.43, 14.2, 11.15], [7.54, 13.16, 10.96], [3.99, 6.19, 0.96], [3.33, 4.96, 11.83], [10.59, 2.97, 9.28], [0.85, 7.94, 6.88], [10.71, 12.49, 6.56]]}}, "density": {"method": "The volume that VASP's r²SCAN+rVV10 gave after the learned potential's quench.", "known_error": "It was about 4% under the measured density in 32 chalcogenide glasses and films.", "g_per_cm3": 4.86}, "thermal_conductivity": {"method": "Calculated by the harmonic theory of Allen and Feldman, in r²SCAN+rVV10 without spin, by our plane-wave PAW DFT code. That relaxed the cell's atoms again at its volume, to 0.003 eV/Å, and found its force constants by perturbation theory, at 300 eV and Γ. They were interpolated to 4×4×4 wavevectors, with the long-ranged forces of the Born charges. A mode's diffusivity sums its couplings to the others by the heat flux, and we gave that sum's delta function a Gaussian's standard deviation of 0.36 meV, which is four spacings of the lower half of the modes. The modes have Bose–Einstein statistics, and the structure is frozen at every temperature. Anharmonicity, the long free paths of sound waves, any electrons' heat and a film's interfaces are left out.", "known_error": "It usually reads low, and it failed its check on changes. For about 35 chalcogenide glasses and films at room temperature, it gave a median of about 0.75 of the measured value, and 0.6 to 1.15 for eight in ten. Most bulk selenides read about 0.7, as did Ge₂Sb₂Te₅, the best-measured film, while one laboratory's films and two Te-rich glasses mostly read high. It followed the changes among bulk Ge–Ga–Se glasses, but among like tellurides it did worse than assuming none. Other temperatures are unchecked, and many such glasses soften or crystallise below 600 K.", "at_300_k_w_per_m_k": 0.16, "along_x_y_and_z_at_300_k_w_per_m_k": [0.153, 0.168, 0.158], "by_temperature_w_per_m_k": {"100 K": 0.144, "150 K": 0.153, "200 K": 0.157, "250 K": 0.159, "300 K": 0.16, "400 K": 0.161, "500 K": 0.162, "600 K": 0.162}}, "dielectric_response": {"method": "Perturbation theory in r²SCAN+rVV10 by our DFT code, on one shifted k-point, with the ions' part from the harmonic modes at Γ. One soft mode can dominate that part in a cell.", "known_error": "These weren't checked against measurements, and defect levels in a quenched cell's gap can inflate them. In 99 chalcogenide cells the electronic constant was a median 6% above that of a method in VASP, and the static one 9%. In this cell, the program warned that the k-points may be too few for this response.", "electronic_dielectric_constant": 10.1, "static_dielectric_constant": 20.4, "mean_born_charges_e": {"As": 2.13, "Sb": 3.12, "Se": -1.75}}, "run_times": ["r²SCAN+rVV10 relaxation, perturbation theory with a field and Allen–Feldman sums in our DFT code (100 atoms): 1,026 s on 16 vCPUs (AMD EPYC)."]}